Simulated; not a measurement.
{"formula": "LaTa4N6", "space_group": "Cmcm", "property": "band gap", "method": {"name": "HSE06, without phonons or spin–orbit coupling, but for the values that name the coupling", "program": "dft", "known_error": "In our tests HSE06 closed several narrow gaps, of up to 0.3 eV, and an optical one of 0.75 eV. A zero can also be false where the real crystal has a lower symmetry."}, "notes": ["The calculation keeps the crystal's symmetry, so it could miss a gap that needs orbitals or charges to order, or atoms to pair."], "values": {"band_gap_eV": 0.0, "band_gap_with_spin_orbit_eV": 0.0}, "structure": {"cell": {"a": 3.164, "b": 10.318, "c": 15.816}, "sites": [["La", "4c", 0, 0.1528, 0.25], ["Ta", "8f", 0, 0.1035, 0.6283], ["Ta", "8f", 0, 0.3519, 0.5418], ["N", "4a", 0, 0, 0], ["N", "4c", 0, 0.8461, 0.25], ["N", "8f", 0, 0.265, 0.0925], ["N", "8f", 0, 0.4684, 0.6507]], "relaxed_in": "r²SCAN", "starting_structure": "a calculated one from the Alexandria database"}, "ground_state": {"method": "r²SCAN", "program": "dft", "energy_above_hull_meV_per_atom": 78, "band_gap_eV": 0.0, "band_gap_with_spin_orbit_eV": 0.0, "magnetic_order": "none"}, "notes_on_the_results": {"notes": ["When HSE06 is made self-consistent with spin–orbit coupling, there is still no gap."]}, "run_times": {"this_property": ["HSE06 single point with band energies (22 atoms, 54 k-points, bands at 11 k-points): 35 s on 16 vCPUs (AMD EPYC).", "HSE06 single point (22 atoms, 54 k-points): 26 s on 16 vCPUs (AMD EPYC).", "r²SCAN+SOC single point with band energies (22 atoms, 225 k-points, with a search for the band edges over many further k-points): 50 s on 16 vCPUs (AMD EPYC).", "HSE06+SOC single point with band energies (22 atoms, 54 k-points, bands at 4 k-points): 6.2 min on 16 vCPUs (AMD EPYC).", "Together these used 2.2 vCPU-hours."]}}